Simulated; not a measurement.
{"formula": "CaInGaO4", "space_group": "Cmcm", "property": "large polarons", "method": {"name": "r²SCAN, by Fröhlich's model and Feynman's solution of it, from the band masses, the Born charges and the vibrations at Γ", "program": "dft", "known_error": "In our tests on six simple semiconductors and halides, the electrons' coupling lay within 20% of the value that follows from measurements in five (listed by Devreese, arXiv:cond-mat/0004497) and was half of it in CuCl (whose measured phonon we took from memory), and holes, edges of d or f bands and compounds of Pb, Bi or Po weren't tested."}, "notes": ["Spin–orbit coupling is left out. Where an edge is made of the levels of In, other than s levels, it can change that carrier's mass severalfold, and the other values change with the mass.", "Masses are in electron masses, at the polar phonons' energy from each band edge, and α is the Fröhlich coupling. The model leaves out short-range forces, which can trap a carrier whatever its α.", "The remaining notes are on the crystal's structure and ground state.", "The gap of an oxide of Zn, Cd, In or tetravalent Sn in r²SCAN is often half the real one."], "caution": "Some of these results are doubtful; see the notes after them.", "structure": {"cell": {"a": 6.112, "b": 9.582, "c": 6.583}, "sites": [["Ca", "4a", 0, 0, 0], ["In", "4c", 0, 0.3445, 0.25], ["Ga", "4c", 0, 0.6466, 0.25], ["O", "8f", 0, 0.2428, 0.5227], ["O", "8g", 0.2262, 0.513, 0.25]], "relaxed_in": "r²SCAN", "starting_structure": "a calculated one from the Alexandria database"}, "values": {"electron_frohlich_coupling": 1.72, "electron_polaron_binding_meV": 91, "electron_polaron_mass_m_e": 0.41, "hole_frohlich_coupling": 5.39, "hole_polaron_binding_meV": 322, "hole_polaron_mass_m_e": null, "mean_longitudinal_polar_phonon_meV": 52}, "ground_state": {"method": "r²SCAN", "program": "dft", "energy_above_hull_meV_per_atom": 95, "magnetic_order": "none"}, "notes_on_the_results": {"notes": ["ε∞ is 3.69 and ε₀ is 12.2, and 1/ε∞ − 1/ε₀, as a mean over directions, is 0.182. The longitudinal polar modes that screen most lie between 15 and 88 meV. One mean stands for them only roughly.", "Electrons, at Γ: the conductivity mass is 0.30, and α uses ⟨√m⟩² = 0.30. Summed over the polar modes, α is 1.72, and with a mean phonon of 51 meV the length √(ħ/2mω) is 15.6 Å. The polaron is bound by 90.8 meV, and its mass is 0.41.", "Holes, at Γ: the conductivity mass is 2.4, and α uses ⟨√m⟩² = 3.7. Summed over the polar modes, α is 5.39, and with a mean phonon of 55 meV the length √(ħ/2mω) is 4.3 Å. The polaron is bound by 322 meV, and its mass is 240. With the band's anisotropy, the coupling is taken to add to the polaron's mass as α = 9.80 would in a round band. By direction and band, the masses run from about 1.0 to 17 or more, so one mass stands for them only roughly. The polaron's mass counts as no value, since at so strong a coupling it rises steeply with any error in α, and the carrier may trap itself.", "The lowest vibration at Γ, at 12 cm⁻¹, is too near zero to tell whether the crystal would distort."]}, "run_times": {"this_property": ["r²SCAN DFPT Γ-point phonons, permittivity and Born charges with their ground state (14 atoms, 72 k-points, further k-points of its own for the field's response): 56 s on 16 vCPUs (Intel Xeon).", "r²SCAN single point with band energies (14 atoms, 48 k-points, bands at 56 k-points): 23 s on 4 vCPUs (Intel Xeon).", "Together these used 16 vCPU-minutes."]}}